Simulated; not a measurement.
{"title": "Si₂H₆(g) → Si₂H₅* + H*, at the two atoms of one dimer (bare Ge and bare Ge) on Ge₀.₈₇₅Sn₀.₁₂₅(001)-2×1, strained to the lattice of Ge (−1.9%)", "sort": "dissociative adsorption", "process": "epitaxy on Ge₀.₈₇₅Sn₀.₁₂₅ from the vapour, or its doping, pretreatment or contamination", "equation": "Si₂H₆(g) → Si₂H₅* + H*", "surface": "Ge₀.₈₇₅Sn₀.₁₂₅(001)-2×1, strained to the lattice of Ge (−1.9%): rows of dimers, eight to a cell. It is clean. The site is the two atoms of one dimer (Ge and Ge), which are bare. In the equation, * marks a group on the surface.", "molecules": ["disilane"], "series": [{"series": "dissociative adsorption, as the crystal changes (reaction: Si₂H₆(g) → Si₂H₅* + H*; face: (001)-2×1; cover of the other sites: none; strain: that of growth on Ge; at the two atoms of one dimer (bare Ge and bare Ge))", "what_changes": "the crystal", "here": "Ge₀.₈₇₅Sn₀.₁₂₅"}, {"series": "dissociative adsorption, as the reaction changes (crystal: Ge₀.₈₇₅Sn₀.₁₂₅; face: (001)-2×1; cover of the other sites: none; strain: that of growth on Ge; at the two atoms of one dimer (bare Ge and bare Ge))", "what_changes": "the reaction", "here": "Si₂H₆(g) → Si₂H₅* + H*"}], "method": {"slab": "The slab has 7 atomic layers, and was built, before its strain, at the weighted mean of the r²SCAN+rVV10 lattice constants of Ge and Sn. Its atoms are in one fixed random arrangement, apart from the site's, and other arrangements would give other values. Its lowest two layers are held, as is the underside's ending of H. The top's reconstruction and cover were chosen, and weren't tested against others. For this record DFT relaxed all but the 64 held atoms of the slab's 144 (Sn₁₃Ge₉₉H₃₂), in a periodic cell of 16.00 by 16.00 Å at 90° (2.56 nm²) that is 27.5 Å high.", "dft": "Plane-wave PAW DFT in our DFT code, with a cutoff of 510 eV (around which the plane waves fade out), the single k-point (0.25, 0.25), Gaussian smearing of 0.02 eV and a dipole correction. Each gas is one molecule in a box, at the same cutoff. Structures were converged on r²SCAN+rVV10's own forces, to 0.03 eV/Å unless a doubt says otherwise, by our optimiser, in which a learned potential only chooses the next point. Each energy is then a single point with a search for lower electronic states, magnetic ones included. The values in HSE06-D3(BJ), rev-vdW-DF2 and RPBE are such single points on r²SCAN+rVV10's structures, and not those methods' own minima or saddles. RPBE has no dispersion term, so can put a state that dispersion binds, as it does a large adsorbed molecule, far too high.", "search": "Paths were searched with the potential PET-MAD (PET-MAD-S 1.6, learned from r²SCAN without spin), with D3(BJ) added. From 2 choices of reacting atoms it relaxed 267 poses with the bonds half made, tried to climb from 37 of them to saddles, and drove the bonds from 20 other starts, and found 19 paths, repeats included. Some of those tries were on this slab with its other bare atoms of group IV capped by H, since the potential can let them catch the fragments. A saddle from there was only a first guess on the bare slab. 4 of the lowest paths were then tried in DFT. The record gives one that runs downhill from the gas if there is one, and otherwise the lowest, preferring those without side reactions. Each saddle has a negative curvature in DFT, and was followed down on both sides. A lower path, or another reaction altogether, may exist. Any barrier between the gas and the path's start wasn't searched for in DFT.", "zero_point_terms": "They are harmonic, from the vibrations of 14 atoms at and around the reacting bonds, with all the others held. Each is for r²SCAN+rVV10's own states, and needn't suit a method whose value is between others.", "warnings": "The optimiser's points go through the program's interface for dynamics, which can warn of a trajectory's energy whenever the search jumps to an unrelated structure. A real change of electronic state at a given structure shows against its single point, and is then listed as a doubt."}, "known_errors": ["This sort of step missed our check against measurements. Against 3 measured activation energies of hydrides' and HCl's sticking on Si(001) and Ge(001), with zero-point terms added and the lowest of our mechanisms for each, r²SCAN+rVV10 was off by 0.33 eV on average (98% of their mean size), and too low in each. On the same structures the error was 0.26 eV (77%) in HSE06-D3(BJ), 0.21 eV (62%) in rev-vdW-DF2, 0.19 eV (57%) in RPBE. An apparent activation energy of sticking is only a rough measure of the saddle's energy from the gas.", "In 94 random steps of this kind, a second search with two to four times the tries found a path more than 0.1 eV lower, or one with no barrier, in 6, where barriers averaged 1.0 eV. Six slower ones hadn't ended, and neither search can find a mechanism that wasn't among its routes.", "On our structures, mostly of non-metals, VASP's single points repeated 133 of r²SCAN+rVV10's barriers to 0.008 eV on average (1% of their mean size), and 159 reaction energies to 0.012 eV (1%). A finer k-mesh moved such values by under 0.01 eV on average (under 1%), and by 0.17 eV at most.", "Energies are electronic ones, extrapolated to no smearing, with no zero-point, thermal or entropy terms and no spin–orbit coupling. They hold for this slab and coverage, and the slab's size wasn't varied for this case."], "reacting_bonds": {"site_and_mechanism": "Si₂H₅ goes to a surface Ge atom and H to the other", "bonds_to_form": ["Si146–Ge12", "H147–Ge11"], "bonds_to_break": ["Si146–H147"]}, "outcome": "One saddle was found on the path.", "values": [{"quantity": "barrier", "definition": "The energy of the saddle less that of the adsorbed complex. The path itself starts 0.06 eV above the latter, and no barrier between those two was calculated.", "eV": {"r²SCAN+rVV10": 0.48, "HSE06-D3(BJ)": 0.61, "rev-vdW-DF2": 0.61, "RPBE": 0.49}, "agreement": "The slab's 3 methods with dispersion span 0.13 eV, or 27% of r²SCAN+rVV10's value.", "zero_point_term_to_add_eV": {"r²SCAN+rVV10": -0.04}}, {"quantity": "saddle's energy from the gas", "definition": "The energy of the saddle less that of the reactants apart. It's negative where the saddle lies below the gas's level.", "eV": {"r²SCAN+rVV10": -0.05, "HSE06-D3(BJ)": -0.13, "rev-vdW-DF2": 0.16, "RPBE": 0.78}, "agreement": "The slab's 3 methods with dispersion disagree on the sign, and span 0.29 eV. RPBE, without dispersion, has the opposite sign to r²SCAN+rVV10.", "zero_point_term_to_add_eV": {"r²SCAN+rVV10": -0.03}}, {"quantity": "reverse barrier", "definition": "The energy of the saddle less that of the path's end.", "eV": {"r²SCAN+rVV10": 1.69, "HSE06-D3(BJ)": 1.77, "rev-vdW-DF2": 1.49, "RPBE": 1.43}, "agreement": "The slab's 3 methods with dispersion span 0.28 eV, or 17% of r²SCAN+rVV10's value.", "zero_point_term_to_add_eV": {"r²SCAN+rVV10": -0.04}}, {"quantity": "largest rise", "definition": "Each method's own largest rise from one state to a later one, between the reactants and the products, among the states that it calculated. In r²SCAN+rVV10 it's from the adsorbed complex to the saddle.", "eV": {"r²SCAN+rVV10": 0.48, "HSE06-D3(BJ)": 0.61, "rev-vdW-DF2": 0.61, "RPBE": 0.78}, "agreement": "The slab's 3 methods with dispersion span 0.13 eV, or 27% of r²SCAN+rVV10's value.", "zero_point_term_to_add_eV": {"r²SCAN+rVV10": -0.04}}, {"quantity": "adsorption energy", "definition": "The energy of the adsorbed complex less that of the reactants apart. It's negative where the gas binds, before it reacts. Only places near the reacting sites were searched.", "eV": {"r²SCAN+rVV10": -0.53, "HSE06-D3(BJ)": -0.74, "rev-vdW-DF2": -0.44, "RPBE": 0.29}, "agreement": "The slab's 3 methods with dispersion agree on the sign, and span 0.30 eV, or 57% of r²SCAN+rVV10's value. RPBE, without dispersion, has the opposite sign to r²SCAN+rVV10.", "zero_point_term_to_add_eV": {"r²SCAN+rVV10": 0.02}}, {"quantity": "reaction energy", "definition": "The energy of the path's end less that of the reactants apart. It's negative where the step releases energy. The product is the minimum in which this path ends, and may not be the lowest.", "eV": {"r²SCAN+rVV10": -1.74, "HSE06-D3(BJ)": -1.9, "rev-vdW-DF2": -1.32, "RPBE": -0.65}, "agreement": "The slab's 3 methods with dispersion agree on the sign, and span 0.58 eV, or 33% of r²SCAN+rVV10's value. RPBE, without dispersion, has the same sign as r²SCAN+rVV10.", "zero_point_term_to_add_eV": {"r²SCAN+rVV10": 0.01}}, {"quantity": "reaction energy to the lowest product found", "definition": "The same equation's energy, to the lowest product of a separate search over sites and conformers, which a learned potential proposed and DFT relaxed. No path to that product was calculated. This case's series take this value. Its route or site, before it relaxed: Si₂H₅ goes to a surface Ge atom and H to the other. In it Ge11 is bonded to H147, Ge27, Ge12 and Sn23; Ge12 is bonded to Si146, Ge24, Ge28 and Ge11; Si146 is bonded to H149, H148, Si145 and Ge12; H147 is bonded to Ge11.", "eV": {"r²SCAN+rVV10": -1.79, "HSE06-D3(BJ)": -1.95, "rev-vdW-DF2": -1.38, "RPBE": -0.72}, "agreement": "The slab's 3 methods with dispersion agree on the sign, and span 0.57 eV, or 32% of r²SCAN+rVV10's value. RPBE, without dispersion, has the same sign as r²SCAN+rVV10."}], "rate_constants": {"about": "log₁₀ of rates in s⁻¹ over one saddle at one site, by harmonic transition-state theory. Each takes its method's energies, and r²SCAN+rVV10's quantum vibrations of the atoms that the zero-point terms cover, with those under 50 cm⁻¹ raised to that. The spread is that of the methods with dispersion. It isn't the whole error, since tunnelling, other paths, anharmonic motion and the other atoms' entropy are left out. None is given where a barrier is too low for the theory, or from a molecule that the method binds by under 3kT. They haven't been checked against measurements, and aren't rates of growth or etching.", "tables": [{"of": "From the gas over the saddle. It's for a free site and an ideal gas at 1 Torr, and holds while adsorbed molecules mostly desorb again. None is given where they would mostly fill the site.", "rates": [{"celsius": 300, "log10_per_second": {"r²SCAN+rVV10": 1.8, "HSE06-D3(BJ)": 2.5, "rev-vdW-DF2": -0.1, "RPBE": -5.5}, "spread_in_decades": 2.6}, {"celsius": 400, "log10_per_second": {"r²SCAN+rVV10": 1.8, "HSE06-D3(BJ)": 2.4, "rev-vdW-DF2": 0.2, "RPBE": -4.4}, "spread_in_decades": 2.2}, {"celsius": 500, "log10_per_second": {"r²SCAN+rVV10": 1.8, "HSE06-D3(BJ)": 2.3, "rev-vdW-DF2": 0.4, "RPBE": -3.6}, "spread_in_decades": 1.9}]}, {"of": "From the adsorbed complex over the saddle. The molecule can desorb instead, so this doesn't rank gases by how readily they react.", "rates": [{"celsius": 300, "log10_per_second": {"r²SCAN+rVV10": 8.1, "HSE06-D3(BJ)": 7.0, "rev-vdW-DF2": 7.0, "RPBE": null}, "spread_in_decades": 1.1}, {"celsius": 400, "log10_per_second": {"r²SCAN+rVV10": 8.7, "HSE06-D3(BJ)": 7.7, "rev-vdW-DF2": 7.7, "RPBE": null}, "spread_in_decades": 1.0}, {"celsius": 500, "log10_per_second": {"r²SCAN+rVV10": 9.1, "HSE06-D3(BJ)": 8.3, "rev-vdW-DF2": 8.3, "RPBE": null}, "spread_in_decades": 0.8}]}, {"of": "Backwards from the path's end over the saddle.", "rates": [{"celsius": 300, "log10_per_second": {"r²SCAN+rVV10": -1.4, "HSE06-D3(BJ)": -2.2, "rev-vdW-DF2": 0.3, "RPBE": 0.8}, "spread_in_decades": 2.5}, {"celsius": 400, "log10_per_second": {"r²SCAN+rVV10": 0.7, "HSE06-D3(BJ)": 0.1, "rev-vdW-DF2": 2.3, "RPBE": 2.7}, "spread_in_decades": 2.2}, {"celsius": 500, "log10_per_second": {"r²SCAN+rVV10": 2.4, "HSE06-D3(BJ)": 1.8, "rev-vdW-DF2": 3.7, "RPBE": 4.0}, "spread_in_decades": 1.9}]}]}, "notes": ["HSE06-D3(BJ)'s values are less sure, since the program warned of the path's end and the adsorbed complex (dispersion reference change)."], "states": {"about": "All of these are r²SCAN+rVV10's, unless a key names another method. An atom's number is its place in the cell, and a bonded neighbour is any atom within about 1.3 times the sum of the covalent radii, which at a saddle can be a mere contact. Energies count from the surface before the step, with any arriving gas far away. An imaginary wavenumber is from DFT's curvature along a direction that the optimiser's model gave, so its size is a lower limit. Stiff vibrations are the harmonic ones above 1300 cm⁻¹, of the atoms around the reacting bonds alone. Bader's charges are left out where their basins were doubtful, and on a slab with covalent bonds between like atoms, where their signs can mislead. Löwdin's are on another scale, and are too positive by the electrons that their orbitals miss, as their mean shows. A slab's gap and edges are those of the whole thin slab at its k-points, surface states and underside included, so they aren't the material's own. Those points omit Γ, so they can overstate even the slab's gap, and serve only to compare states. Where a molecule has no bound empty level, its LUMO is a state of its box. The dipole is the whole cell's, and is positive where its positive end is on top.", "in_order": [{"state": "the surface before the step", "is": "a minimum", "bonded_neighbours_Å": {"Ge11": "Ge27 2.41, Ge12 2.51, Sn23 2.60", "Ge12": "Ge11 2.51, Ge24 2.52, Ge28 2.54"}, "loewdin_charges_e": {"Ge11": 0.14, "Ge12": -0.07, "mean of all atoms": 0.03}, "gap_eV": {"r²SCAN+rVV10": 0.67, "HSE06-D3(BJ)": 1.02}, "band_edges_from_the_vacuum_eV": {"r²SCAN+rVV10": {"highest_filled": -5.02, "lowest_empty": -4.35}, "HSE06-D3(BJ)": {"highest_filled": -5.11, "lowest_empty": -4.09}}, "dipole_e_Å": 0.01}, {"state": "the arriving gas", "is": "a molecule of Si₂H₆", "lengths_Å": {"Si146–H147": 1.48}, "stiff_vibrations_per_cm": [2209, 2214, 2215, 2216, 2224, 2225], "bonded_neighbours_Å": {"Si146": "H149 1.48, H148 1.48, H147 1.48, Si145 2.34", "H147": "Si146 1.48"}, "loewdin_charges_e": {"Si146": 0.4, "H147": -0.07, "mean of all atoms": 0.05}, "homo_lumo_gap_eV": {"r²SCAN+rVV10": 7.19, "HSE06-D3(BJ)": 7.45}}, {"state": "the adsorbed complex", "is": "a minimum off the path, the lowest that was found with the gas whole, which may lie at another site", "energy_eV": -0.53, "lengths_Å": {"Si146–H147": 1.48, "H148–Ge8": 1.98, "Si146–Ge8": 3.25}, "stiff_vibrations_per_cm": [1875, 2208, 2215, 2219, 2227, 2242], "bonded_neighbours_Å": {"Ge8": "Ge24 2.46, Ge20 2.50, Ge7 2.54", "Si146": "H149 1.48, H147 1.48, H148 1.54, Si145 2.34", "H147": "Si146 1.48", "H148": "Si146 1.54"}, "loewdin_charges_e": {"Ge8": 0.18, "Si146": 0.46, "H147": -0.04, "H148": -0.08, "mean of all atoms": 0.03}, "gap_eV": {"r²SCAN+rVV10": 0.66, "HSE06-D3(BJ)": 1.01}, "dipole_e_Å": 0.24}, {"state": "the path's start", "is": "a minimum", "energy_eV": -0.47, "lengths_Å": {"Si146–Ge12": 3.65, "H147–Ge11": 1.96, "Si146–H147": 1.54}}, {"state": "the saddle", "is": "a saddle", "energy_eV": -0.05, "lengths_Å": {"Si146–Ge12": 2.76, "H147–Ge11": 1.65, "Si146–H147": 1.8}, "angles_deg": {"H147–Si146–Ge12": 81, "Si146–H147–Ge11": 118}, "imaginary_wavenumber_per_cm": 206, "stiff_vibrations_per_cm": [1643, 2006, 2117, 2193, 2210, 2216], "bonded_neighbours_Å": {"Ge11": "H147 1.65, Ge27 2.42, Ge12 2.52, Sn23 2.63, Si146 2.95", "Ge12": "Ge28 2.48, Ge24 2.51, Ge11 2.52, Si146 2.76", "Si146": "H148 1.48, H149 1.50, H147 1.80, Si145 2.35, Ge12 2.76, Ge11 2.95", "H147": "Ge11 1.65, Si146 1.80"}, "loewdin_charges_e": {"Ge11": 0.06, "Ge12": -0.14, "Si146": 0.42, "H147": -0.03, "mean of all atoms": 0.03}, "gap_eV": {"r²SCAN+rVV10": 0.68, "HSE06-D3(BJ)": 1.03}, "dipole_e_Å": 0.14}, {"state": "the path's end", "is": "a minimum", "energy_eV": -1.74, "lengths_Å": {"Si146–Ge12": 2.39, "H147–Ge11": 1.54, "Si146–H147": 3.97}, "stiff_vibrations_per_cm": [1897, 2040, 2178, 2195, 2202, 2214], "bonded_neighbours_Å": {"Ge11": "H147 1.54, Ge27 2.43, Ge12 2.49, Sn23 2.62", "Ge12": "Si146 2.39, Ge24 2.46, Ge28 2.47, Ge11 2.49", "Si146": "H149 1.49, H148 1.49, Si145 2.35, Ge12 2.39", "H147": "Ge11 1.54"}, "loewdin_charges_e": {"Ge11": 0.03, "Ge12": -0.01, "Si146": 0.29, "H147": -0.02, "mean of all atoms": 0.03}, "gap_eV": {"r²SCAN+rVV10": 0.67, "HSE06-D3(BJ)": 1.02}, "dipole_e_Å": 0.2}]}, "structures": {"about": "Positions in Å of the reacting groups and the atoms that hold them, with the vacuum along +z. The slab is periodic in its plane, so two bonded atoms may be printed a cell apart. The minima and saddles are r²SCAN+rVV10's.", "the path's start": "Ge11 9.08 8.21 15.52; Ge12 11.53 8.11 16.20; Sn23 8.02 5.95 14.70; Ge24 11.87 6.11 14.72; Ge27 8.29 10.25 14.46; Ge28 12.01 9.94 14.51; Si145 10.59 10.30 19.01; Si146 8.89 8.72 18.64; H147 8.31 8.80 17.22; H148 9.34 7.32 18.80; H149 7.70 8.95 19.50; H150 9.99 11.49 19.66; H151 11.57 9.68 19.94; H152 11.28 10.71 17.77", "the saddle": "Ge11 8.94 8.23 15.59; Ge12 11.42 8.20 16.02; Sn23 8.04 5.94 14.66; Ge24 11.89 6.09 14.74; Ge27 8.28 10.27 14.46; Ge28 11.97 10.00 14.40; Si145 11.60 10.61 18.57; Si146 9.99 8.94 18.26; H147 8.63 8.42 17.20; H148 10.35 7.67 18.94; H149 8.77 9.46 18.95; H150 11.14 11.66 19.52; H151 12.85 9.97 19.06; H152 11.95 11.33 17.29", "the path's end": "Ge11 8.79 8.28 15.83; Ge12 11.28 8.15 15.79; Sn23 8.06 6.03 14.69; Ge24 11.88 6.03 14.69; Ge27 8.28 10.24 14.50; Ge28 11.94 10.05 14.36; Si145 12.86 10.94 17.88; Si146 12.31 8.66 17.88; H147 8.38 8.44 17.31; H148 13.60 7.94 18.02; H149 11.45 8.33 19.04; H150 13.10 11.53 19.22; H151 14.03 11.19 17.00; H152 11.72 11.78 17.29"}, "run_times": ["relaxations with the learned potential PET-MAD and D3(BJ) (144 atoms): 93 s on 8 vCPUs (AMD EPYC).", "r²SCAN+rVV10 relaxation in our DFT code, with the learned potential PET-MAD choosing the steps, 9 runs (144 to 152 atoms): 128 to 286 s each on 16 vCPUs (AMD EPYC, Intel Xeon).", "r²SCAN+rVV10 single point in our DFT code, with a search for lower electronic states, 12 runs (144 to 152 atoms): 258 to 616 s each on 16 vCPUs (AMD EPYC, AMD EPYC 9755, Intel Xeon).", "search for the step's paths with the learned potential PET-MAD and D3(BJ), 2 runs (152 to 166 atoms): 3,193 to 4,752 s each on 16 vCPUs (AMD EPYC).", "r²SCAN+rVV10 relaxation of a molecule in our DFT code, with the learned potential PET-MAD choosing the steps (8 atoms): 16 s on 8 vCPUs (AMD EPYC).", "r²SCAN+rVV10 single point of a molecule in our DFT code, with a search for lower electronic states (8 atoms): 25 s on 8 vCPUs (AMD EPYC).", "r²SCAN+rVV10 search for saddles and their ends in our DFT code, with the learned potential PET-MAD choosing the steps (152 atoms): 3,827 s on 16 vCPUs (Intel Xeon).", "search for the lowest product with the learned potential PET-MAD and D3(BJ) (152 atoms): 511 s on 16 vCPUs (AMD EPYC).", "rev-vdW-DF2 single point in our DFT code, with a search for lower electronic states, 2 runs (144 to 152 atoms): 172 to 184 s each on 16 vCPUs (AMD EPYC).", "RPBE single point in our DFT code, with a search for lower electronic states, 2 runs (144 to 152 atoms): 224 to 664 s each on 16 vCPUs (AMD EPYC, Intel Xeon).", "HSE06-D3(BJ) single point in our DFT code, with a search for lower electronic states (152 atoms): 44 s on one H100.", "rev-vdW-DF2 single point of a molecule in our DFT code, with a search for lower electronic states (8 atoms): 11 s on 8 vCPUs (AMD EPYC).", "RPBE single point of a molecule in our DFT code, with a search for lower electronic states (8 atoms): 6 s on 8 vCPUs (AMD EPYC).", "HSE06-D3(BJ) single point of a molecule in our DFT code, with a search for lower electronic states (8 atoms): 13 s on 8 vCPUs (AMD EPYC).", "HSE06-D3(BJ) single point in our DFT code, with a search for lower electronic states (144 atoms): 37 s on one H200.", "rev-vdW-DF2 single points on 3 structures in our DFT code, with a search for lower electronic states (152 atoms): 762 s on 16 vCPUs (AMD EPYC).", "RPBE single points on 3 structures in our DFT code, with a search for lower electronic states (152 atoms): 783 s on 16 vCPUs (AMD EPYC).", "HSE06-D3(BJ) single points on 3 structures in our DFT code, with a search for lower electronic states (152 atoms): 111 s on one H200.", "r²SCAN+rVV10 force constants by finite differences in our DFT code, 4 runs (144 to 152 atoms): 1,141 to 4,900 s each on 16 vCPUs (AMD EPYC, Intel Xeon).", "r²SCAN+rVV10 force constants by finite differences in our DFT code (8 atoms): 80 s on 8 vCPUs (AMD EPYC)."]}